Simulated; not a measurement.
{"series": "Loss of vinyl from Y(vinyl)Z2 as a radical, in the gas", "what_changes": "the ligand Z, which stays", "about": "These values are gathered from the members' own records, and the series may have further members that aren't given here. A pair of members is compared in the methods that have both. The methods disagree on it if two put it in opposite orders, each by more than any stated margin, and it's otherwise too close to tell if one is within that margin. Signs are counted likewise. A percentage is null where the mean size is within the margin. Agreement between methods doesn't show that they're right.", "quantities": [{"quantity": "the reaction's enthalpy at 298 K, in kJ/mol", "methods_and_checks": ["Single points, in Gaussian bases, on PBE0-D3(BJ) structures, with shared vibrational and spin–orbit terms. CCSD(T) is in a triple-zeta basis, with MP2's correction to quadruple zeta. A member may never have been made. The check that follows covers only the members that are marked as within it. On 30 measured transition metals' bond enthalpies (nearly all to F, Cl or methyl, and none of them to Zr or Hf), ωB97M-V is off by a mean of 18 kJ/mol (4.8%), and passes the marks that were set beforehand."], "members": [{"member": "YCp2(vinyl) (Z = Cp)", "note": "The DFT code warned of YCp2 in CCSD(T) (large singles), so that method's value is less sure.", "ωB97M-V": 353.3, "PBE0-D3(BJ)": 330.5, "r²SCAN-D4": 323.7, "ωB97M(2)": 342.8, "CCSD(T)": 345.9}, {"member": "Y(vinyl)3 (Z = vinyl, vinyl)", "ωB97M-V": 352.4, "PBE0-D3(BJ)": 328.7, "r²SCAN-D4": 321.3, "ωB97M(2)": 341.4, "CCSD(T)": 345.4}, {"member": "Y(vinyl)Cl2 (Z = Cl)", "ωB97M-V": 349.1, "PBE0-D3(BJ)": 330.4, "r²SCAN-D4": 323.7, "ωB97M(2)": 339.5, "CCSD(T)": 343.6}], "agreement": {"margin": 4.0, "all methods": {"on_each_member's_sign": {"agree": 3, "disagree": 0}, "on_each_pair's_order": {"agree": 0, "disagree": 0, "too_close_to_tell": 3}}, "PBE0-D3(BJ) against ωB97M-V": {"on_each_member's_sign": {"agree": 3, "disagree": 0}, "on_each_pair's_order": {"agree": 0, "disagree": 0, "too_close_to_tell": 3}, "mean_difference": -21.7, "mean_absolute_difference_as_percent_of_the_mean_size": 6.2, "mean_absolute_difference_in_changes_between_members_as_percent_of_their_mean_size": null}, "r²SCAN-D4 against ωB97M-V": {"on_each_member's_sign": {"agree": 3, "disagree": 0}, "on_each_pair's_order": {"agree": 0, "disagree": 0, "too_close_to_tell": 3}, "mean_difference": -28.7, "mean_absolute_difference_as_percent_of_the_mean_size": 8.2, "mean_absolute_difference_in_changes_between_members_as_percent_of_their_mean_size": null}, "ωB97M(2) against ωB97M-V": {"on_each_member's_sign": {"agree": 3, "disagree": 0}, "on_each_pair's_order": {"agree": 0, "disagree": 0, "too_close_to_tell": 3}, "mean_difference": -10.4, "mean_absolute_difference_as_percent_of_the_mean_size": 2.9, "mean_absolute_difference_in_changes_between_members_as_percent_of_their_mean_size": null}, "CCSD(T) against ωB97M-V": {"on_each_member's_sign": {"agree": 3, "disagree": 0}, "on_each_pair's_order": {"agree": 0, "disagree": 0, "too_close_to_tell": 3}, "mean_difference": -6.63, "mean_absolute_difference_as_percent_of_the_mean_size": 1.9, "mean_absolute_difference_in_changes_between_members_as_percent_of_their_mean_size": null}}}, {"quantity": "the length of the bond that breaks, in Å", "methods_and_checks": ["Relaxed in PBE0-D3(BJ), in the DFT code. On 33 measured gas-phase bond lengths, PBE0-D3(BJ) is off by a mean of 0.009 Å (0.5%), and passes the marks that were set beforehand."], "members": [{"member": "YCp2(vinyl) (Z = Cp)", "PBE0-D3(BJ)": 2.321}, {"member": "Y(vinyl)3 (Z = vinyl, vinyl)", "PBE0-D3(BJ)": 2.306}, {"member": "Y(vinyl)Cl2 (Z = Cl)", "PBE0-D3(BJ)": 2.265}]}]}